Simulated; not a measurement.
{"formula": "CrF3", "space_group": "R-3c", "property": "electric field gradients and quadrupole couplings", "method": {"name": "r²SCAN+U (U = 1 eV on Cr)", "program": "dft", "known_error": "In our tests on 74 crystals, none a known magnet or with a U, 83 quadrupole couplings lay typically 10% from the measured ones, but small ones can be far off, and in four salts with nearly degenerate d orbitals Fe's Mössbauer splittings were mostly 1.6 to 3 times too large."}, "notes": ["The gradients are for atoms at rest. Vzz is the tensor's principal value of largest size. A coupling is the size of eQVzz/h, for the isotope's tabulated quadrupole moment Q (Stone, IAEA, INDC(NDS)-0833, 2021).", "The gradients are those of the magnetic state, whose order, uneven filling of the orbitals or slight distortion can give a site a gradient or an asymmetry that the structure's symmetry forbids. Where it makes a site's atoms differ, the largest is given. An NQR line leaves out the hyperfine field of that order, which would split it.", "The remaining notes are on the crystal's structure and ground state.", "In our tests on five chlorides and bromides, the gap in r²SCAN with a U was up to 1.5 eV too narrow. We have tested no fluoride, whose gap may be several eV too narrow.", "r²SCAN+U can choose the wrong magnetic order, or give one to a crystal that really has none."], "caution": "The crystal's structure or ground state is in some doubt; see the notes after the results.", "values": {"sites": {"Cr": {"Vzz_1e21_V_per_m2": -0.29, "asymmetry": 0.0, "Vzz_axis": "along c", "isotope": "53Cr", "quadrupole_coupling_size_MHz": 1.04, "highest_NQR_line_MHz": 0.521}, "F": {"Vzz_1e21_V_per_m2": 12.7, "asymmetry": 0.29}}}, "structure": {"cell": {"a": 4.918, "c": 13.295}, "sites": [["Cr", "6b", 0, 0, 0], ["F", "18e", 0.3688, 0, 0.25]], "relaxed_in": "r²SCAN+U (U = 1 eV on Cr)", "starting_structure": "a measured one from the Crystallography Open Database"}, "ground_state": {"method": "r²SCAN+U", "program": "dft", "energy_above_hull_meV_per_atom": 0, "magnetic_order": "antiferromagnetic"}, "notes_on_the_results": {"notes": ["By Löwdin's projections, Cr's d orbitals hold 4.01 electrons, and dxy + dx²−y² − (dxz + dyz)/2 − dz² is 0.00, with z along the axis of Vzz. These counts move charge from anions to cations, so they compare only between sites with like neighbours, and to about 0.03 electron. A positive imbalance makes Vzz more positive, but uneven p orbitals, which aren't counted, often outweigh it.", "The remaining notes are on the crystal's structure and ground state.", "In rougher runs, whose k-points may differ, another magnetic order has nearly the lowest one's energy, and a gap in r²SCAN+U that is about 0.5 eV narrower."]}, "run_times": {"this_property": ["r²SCAN+U single point with electric field gradients (8 atoms, 432 k-points, spin-polarised): 13 s on 4 vCPUs (AMD EPYC).", "r²SCAN+U single point (8 atoms, 432 k-points, spin-polarised): 17 s on 4 vCPUs (AMD EPYC).", "Together these used 2.0 vCPU-minutes."]}}